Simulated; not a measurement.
{"formula": "V2Ru3Zn", "space_group": "P4/mmm", "property": "pair of antisites", "of": {"defect": "V and Zn on each other's sites", "charge": 0}, "method": {"name": "r²SCAN supercell, relaxed in a fixed cell", "program": "dft", "known_error": "It wasn't checked against measurement; in our tests larger cells changed it by up to 0.52 eV, and may change it by more where the two atoms aren't neighbours or leave their sites."}, "notes": ["Two nearby atoms of unlike elements, from among Ru, V and Zn, were exchanged in a ferromagnetic supercell of 60 atoms that repeats every 9.5 Å, and all atoms were relaxed in the fixed cell.", "An element's sites are numbered in the order in which the structure lists them."], "caution": "The crystal's structure or ground state is in some doubt; see the notes after the results.", "values": {"energy_to_exchange_two_nearby_atoms_eV": 0.21}, "structure": {"cell": {"a": 2.992, "c": 8.955}, "sites": [["V", "2g", 0, 0, 0.1744], ["Ru", "1c", 0.5, 0.5, 0], ["Ru", "2h", 0.5, 0.5, 0.3221], ["Zn", "1b", 0, 0, 0.5]], "relaxed_in": "r²SCAN", "starting_structure": "a calculated one from the Open Quantum Materials Database"}, "ground_state": {"method": "r²SCAN", "program": "dft", "energy_above_hull_meV_per_atom": 0, "magnetic_order": "ferromagnetic", "kind_of_order_is_decided_in_this_method": false}, "notes_on_the_results": {"notes": ["The cheapest pair is V–Zn (2.92 Å), whose exchange takes 0.21 eV.", "The mean distance to the atoms that were nearest to each site goes from 2.56 to 2.60 Å with Zn on V's site (8 Ru) and from 2.70 to 2.69 Å with V on Zn's site (1 Zn, 1 V and 8 Ru, which end at 2.57 to 3.05 Å).", "A learned potential (PET-OMat) gave DFT its first guesses, and found no other low minimum by pushing the atoms around this pair, leaving aside any in which it goes back. Also relaxed: Ru1–V (2.63 Å), 1.09 eV higher. That comparison is only on the relaxation's coarser k-points. Further pairs were relaxed only with that potential, which puts Ru2–V (2.50 Å), Ru1–Zn (4.95 Å) and Ru2–Zn (2.65 Å) higher, though it can misrank them.", "The remaining notes are on the crystal's structure and ground state.", "DFT often gives a metal weak moments that the real one lacks, so this one's may not be real."]}, "run_times": {"this_property": ["The learned potential PET-OMat, relaxations of a supercell with an antisite pair (60 atoms, 5 defect positions): 23 s on 16 vCPUs (AMD EPYC).", "r²SCAN relaxation in a fixed cell, 6 runs (60 atoms, 3×3×3 k-mesh, spin-polarised): from 2.8 min (5 steps) to 7.9 min (4 steps) on 16 vCPUs, summing to 27 min.", "r²SCAN single point, 13 runs (60 atoms): from 89 s to 5.4 min (both of those: 3×3×3 k-mesh, spin-polarised) on 16 vCPUs, summing to 38 min.", "r²SCAN single point, 4 runs (6 atoms, spin-polarised): from 29 s (270 k-points) to 2.9 min (1,800 k-points) on 4 vCPUs (Intel Xeon), summing to 6.7 min.", "Together these used 18 vCPU-hours.", "Its runs, timed or not, include those on the perfect crystal."]}}